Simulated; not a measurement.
{"formula": "Zr2Nb3Ge4", "space_group": "P2_1/c", "property": "electric field gradients and quadrupole couplings", "method": {"name": "r²SCAN", "program": "dft", "known_error": "In our tests on 74 crystals, 83 quadrupole couplings of various elements lay typically 10% from the measured ones, and within 25% four times in five, though small ones can be far off."}, "notes": ["The gradients are for atoms at rest. Vzz is the tensor's principal value of largest size. A coupling is the size of eQVzz/h, for the isotope's tabulated quadrupole moment Q (Stone, IAEA, INDC(NDS)-0833, 2021). A site's number counts its element's sites in the structure's order."], "caution": "Some of these results are doubtful; see the notes after them.", "structure": {"cell": {"a": 6.996, "b": 6.996, "c": 6.866, "beta": 109.84}, "sites": [["Zr", "4e", 0.3127, 0.1713, 0.4438], ["Nb", "2a", 0, 0, 0], ["Nb", "4e", 0.2493, 0.6741, 0.2557], ["Ge", "4e", 0.0105, 0.131, 0.6336], ["Ge", "4e", 0.4214, 0.5355, 0.6523]], "relaxed_in": "r²SCAN", "starting_structure": "a calculated one from the Alexandria database"}, "values": {"sites": {"Zr": {"Vzz_1e21_V_per_m2": 2.88, "asymmetry": 0.36, "isotope": "91Zr", "quadrupole_coupling_size_MHz": 12.3, "highest_NQR_line_MHz": 3.59}, "Nb1": {"Vzz_1e21_V_per_m2": 3.98, "asymmetry": 0.19, "Vzz_axis": "at 88° to its shortest bond (to Ge)", "isotope": "93Nb", "quadrupole_coupling_size_MHz": 30.8, "highest_NQR_line_MHz": 5.12}, "Nb2": {"Vzz_1e21_V_per_m2": 3.36, "asymmetry": 0.67, "Vzz_axis": "at 47° to its shortest bond (to Ge)", "isotope": "93Nb", "quadrupole_coupling_size_MHz": 26.0, "highest_NQR_line_MHz": 4.17}, "Ge1": {"Vzz_1e21_V_per_m2": 8.02, "asymmetry": 0.64, "isotope": "73Ge", "quadrupole_coupling_size_MHz": 38.0, "highest_NQR_line_MHz": 6.12}, "Ge2": {"Vzz_1e21_V_per_m2": -8.25, "asymmetry": 0.79, "isotope": "73Ge", "quadrupole_coupling_size_MHz": 39.1, "highest_NQR_line_MHz": 6.17}}}, "ground_state": {"method": "r²SCAN", "program": "dft", "energy_above_hull_meV_per_atom": 0, "magnetic_order": "none"}, "notes_on_the_results": {"notes": ["By Löwdin's projections, Nb1's d orbitals hold 4.38 electrons, and dxy + dx²−y² − (dxz + dyz)/2 − dz² is +0.01, with z along the axis of Vzz; Nb2's d orbitals hold 4.46 electrons, and dxy + dx²−y² − (dxz + dyz)/2 − dz² is +0.05, with z along the axis of Vzz. These counts move charge from anions to cations, so they compare only between sites with like neighbours, and to about 0.03 electron. A positive imbalance makes Vzz more positive, but uneven p orbitals, which aren't counted, often outweigh it.", "At Zr, Ge1 and Ge2, a coarser mesh of k-points may change the gradient by up to a quarter, or by 0.04 × 10²¹ V/m² where it is small."]}, "run_times": {"this_property": ["r²SCAN single point with electric field gradients, 2 runs (18 atoms): 19 s (280 k-points) and 31 s (576 k-points) on 16 vCPUs (AMD EPYC).", "r²SCAN single point (18 atoms, 280 k-points): 25 s on 16 vCPUs (AMD EPYC).", "Together these used 20 vCPU-minutes."]}}